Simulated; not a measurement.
{"property": "adsorption energy", "adsorbate": "CF3", "adsorbate_name": "trifluoromethyl radical", "adsorbate_formula": "CF3", "surface": "a free monolayer of MoS₂", "series": ["Adsorption of CFx on a free monolayer of MoS₂, changing the number of F"], "definition": "The energy of the slab with one adsorbate, less those of the relaxed clean slab and the free adsorbate, so that a negative one means binding. It has no zero-point, thermal or spin–orbit term.", "method": "Plane-wave PAW DFT, with a dipole correction and Gaussian smearing of 0.01 eV, extrapolated to none. r²SCAN+rVV10 relaxed the slabs at a cutoff of 570 eV with a shifted 2×2 mesh. rev-vdW-DF2, RPBE-D3, HSE06-D3 and ωB97M-V are self-consistent single points on those structures, at 510 eV (570 for ωB97M-V). D3 is the dftd3 library's, with zero damping for RPBE and Becke–Johnson damping for HSE06. The free adsorbate is in a box, at Γ. The DFT code's cutoffs are the middle of a smooth edge, and its single points have its search for lower electronic states. Its runs with the adsorbate are spin-polarised, with the total moment held.", "slab": "The sheet has the bulk crystal's lattice, and one atom is held so that it can't drift. Its cell has 32 S and 16 Mo, and one adsorbate on one side, which is 0.72 per nm².", "search": "The learned potential PET-MAD with D3 and another learned potential proposed poses from 208 starts and 48 further moves. DFT took a few steps in 10 trials, and went on to relax 4. The search was for the whole molecule, and didn't look for its reactions, whose products may lie much lower. Starts were put in contact, so a barrier may lie between the gas and a structure here.", "known_errors": "Against 9 measured energies of hydrocarbons, N₂ and CO on graphite or graphene, r²SCAN+rVV10 passed our check. It missed them by 0.01 eV on average (3% of their mean), and changes between like cases by 0.02 eV (7%). The other methods' errors in the energies were 6% in rev-vdW-DF2 and 6% in RPBE-D3. None of those adsorbates had F, so this case counts as unchecked. In 76 adsorptions of molecules on silicon and, less often, its oxide and nitride, mostly weak ones, the mean differences from our values corrected to CCSD(T) were 8% (0.05 eV) for r²SCAN+rVV10, 10% for rev-vdW-DF2, 12% for ωB97M-V, 15% for RPBE-D3 and 17% for HSE06-D3. In 70 random cases, two searches that were at least as thorough as this one differed by over 0.05 eV in five (by up to 1.2 eV, or about 50%), and in a sixth only one of them found a minimum with the molecule whole. So a lower structure is missed in a few per cent or more. In 25 cases, 1.3 to 2 times the area moved the energy by 0.02 eV on average (1%), and 0.19 at most. In 27 cases on nine crystalline faces, a slab half as thick again moved it by 0.01 eV on average (1%) and 0.08 at most, but on rutile TiO₂(110) the thickness moved it by up to 0.3 eV (12%).", "adsorption_energy_eV": {"r²SCAN+rVV10": -0.25, "rev-vdW-DF2": -0.22, "RPBE-D3": -0.18, "HSE06-D3": -0.22, "ωB97M-V": -0.24}, "agreement": "The 5 functionals agree on the sign. They span 0.07 eV, or 28% of r²SCAN+rVV10's value.", "in_r²SCAN+rVV10": {"geometry": {"about": "A bond here is a distance within 0.4 Å of the sum of two covalent radii, or 0.3 Å with H.", "binding": "No atom of it is within bonding distance of the surface, and it has no ordinary hydrogen bond.", "pair_that_comes_nearest_to_a_bond_ang": {"adsorbate C to surface S": 3.23}, "height_of_its_lowest_C_over_the_outermost_S_ang": 2.67, "its_most_changed_bonds_free_and_adsorbed_ang": {"C–F": [[1.32, 1.32], [1.32, 1.32], [1.32, 1.32]]}, "largest_move_in_the_slab_but_for_H_ang": {"S": 0.01}, "shortest_distance_to_its_periodic_images_ang": 10.51}, "parts_of_the_energy_eV": {"straining_the_slab": 0.0, "straining_the_adsorbate": 0.0, "joining_the_two_in_those_shapes": -0.25}, "rVV10's_term_within_the_whole_eV": -0.16, "bader_charges_e": {"net_on_the_adsorbate's_atoms": -0.02}, "dipole_of_the_free_adsorbate_debye": 0.27, "shift_of_the_vacuum_level_on_adsorption_eV": 0.05, "moments_muB": {"free_adsorbate": 1.0, "clean_slab": 0.0, "slab_with_the_adsorbate": 1.0, "of_which_on_the_adsorbate_by_hirshfeld": 0.89}, "vibrations": {"about": "Harmonic and unscaled. The slab is fixed. Modes against the surface are rough, and those under 100 cm⁻¹ aren't listed.", "free_per_cm": [1230, 1227, 1079, 700, 505, 505], "adsorbed_per_cm": [1219, 1219, 1046, 694, 506, 506], "change_of_zero_point_energy_on_adsorption_eV": 0.01}, "structure": {"about": "In Å, from the slab's nearest atom, with z along the outward normal.", "cell_ang": [[12.693, 0.0, 0.0], [-6.346, 10.992, 0.0], [0.0, 0.0, 20.0]], "adsorbate": ["C -1.57 -0.91 2.67", "F -1.57 0.34 3.07", "F -2.66 -1.54 3.08", "F -0.48 -1.54 3.07"], "nearest_atoms_of_the_slab": ["S 0.00 0.00 0.00", "S -1.59 -2.75 0.00", "S -3.18 0.00 0.00", "S 1.58 -2.75 0.01", "S -1.59 2.75 0.01", "S -4.76 -2.75 0.01", "Mo 0.00 -1.83 -1.55", "Mo -1.59 0.91 -1.55", "Mo -3.18 -1.83 -1.55", "S 3.17 0.00 0.00"]}}, "orbital_levels_from_the_vacuum_eV": {"about": "A thin slab's edges differ from a thick crystal's, and may be those of either face. An empty level within 1.2 eV of the vacuum is left out.", "r²SCAN+rVV10": {"clean_slab_over_the_whole_zone": {"highest_filled": -6.16, "lowest_empty": -4.4}, "free_adsorbate": {"highest_filled": -6.77, "lowest_empty": -2.92}, "clean_slab_on_the_mesh": {"highest_filled": -6.19, "lowest_empty": -4.34}, "with_the_adsorbate_on_the_mesh": {"highest_filled": -6.2, "lowest_empty": -4.39, "shares_of_those_on_the_adsorbate": [0.07, 0.0]}}, "HSE06": {"clean_slab_over_the_whole_zone": {"highest_filled": -6.38, "lowest_empty": -4.23}, "free_adsorbate": {"highest_filled": -7.68, "lowest_empty": -2.9}, "clean_slab_on_the_mesh": {"highest_filled": -6.44, "lowest_empty": -4.16}, "with_the_adsorbate_on_the_mesh": {"highest_filled": -6.5, "lowest_empty": -4.23, "shares_of_those_on_the_adsorbate": [0.02, 0.0]}}}, "runs_below": "They are those on the slab with its adsorbate, and any that ran out of memory. The references' had like inputs, and are left out with their warnings. The first steps were stopped after six on purpose, which the DFT code can call a failure.", "run_times": ["relaxations with a learned potential, and not DFT (52 atoms): 6 s on one shared H100.", "search for poses with the learned potential PET-MAD-S 1.6.0 and D3 (52 atoms): 534 s on 16 vCPUs (AMD EPYC).", "r²SCAN+rVV10 first steps from several poses in the DFT code, 3 runs (52 atoms): 219 to 707 s each on 8 vCPUs (AMD EPYC).", "r²SCAN+rVV10 relaxation, 4 runs (52 atoms): 101 to 527 s each on 8 vCPUs (AMD EPYC, Intel Xeon).", "r²SCAN+rVV10 forces at displaced structures, for vibrations, in the DFT code (52 atoms): 1,664 s on 8 vCPUs (AMD EPYC).", "r²SCAN+rVV10 single point, 2 runs (52 atoms): 246 to 297 s each on 8 vCPUs (AMD EPYC, Intel Xeon).", "rev-vdW-DF2 and RPBE single points (52 atoms): 178 s on 8 vCPUs (AMD EPYC).", "run in the DFT code that needed more memory, 2 runs: 949 to 1,520 s each on 8 vCPUs (Intel Xeon).", "HSE06 single point (52 atoms): 664 s on 16 vCPUs (AMD EPYC).", "ωB97M-V single point (52 atoms): 2,752 s on 16 vCPUs (AMD EPYC)."]}